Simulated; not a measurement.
{"formula": "BaMgGe", "space_group": "P4/nmm", "property": "surface energy and work function", "of": {"face": "(0 0 1)", "termination": "Ba, with Ge at 1.05 Å beneath it as cut"}, "method": {"name": "r²SCAN on a slab", "program": "dft", "known_error": "In our r²SCAN tests, work functions were 0.2 eV too low on average and up to 0.7 (37 faces of 16 crystals), and five elements' mean surface energies within 21% of measurement; compounds' are untested."}, "notes": ["The surface stress is rough: in our test on one face of a metal, it went from 0.8 to 1.9 N/m with the mesh and the thickness.", "The cut breaks 18.3 Ba–Ba (4.18 Å) and 9.2 Ba–Ge (3.61 Å) bonds per nm², for the two new faces together.", "The slab is bare and stoichiometric. A learned potential (PET-OMat) chose its cut and starting positions, from which r²SCAN relaxed it. A reconstruction may have been missed, and no other thickness was tried."], "caution": "Some of these results are doubtful; see the notes after them.", "values": {"surface_energy_J_per_m2": 0.29, "work_function_eV": 1.6, "tensile_surface_stress_averaged_over_directions_N_per_m": 0.9, "outer_atoms_move_out_from_slab_middle_A": {"Ba": 0.01}}, "structure": {"origin_choice": 2, "cell": {"a": 4.675, "c": 7.899}, "sites": [["Ba", "2c", 0.25, 0.25, 0.3379], ["Mg", "2a", 0.75, 0.25, 0], ["Ge", "2c", 0.25, 0.25, 0.795]], "relaxed_in": "r²SCAN", "starting_structure": "a measured one from the Crystallography Open Database", "slab": {"atoms": 12, "thickness_A": 15.8, "surface_cell": {"a": 4.68, "b": 4.68, "gamma": 90.0}}}, "ground_state": {"method": "r²SCAN", "program": "dft", "energy_above_hull_meV_per_atom": 0, "magnetic_order": "none"}, "notes_on_the_results": {"notes": ["The atoms of so soft a crystal can stay where the learned potential left them, with forces under the limit, so the outer atoms' moves are unsure.", "The remaining notes are on the crystal's structure and ground state.", "Learned potentials relaxed some other structures of this formula and put them higher, and DFT didn't calculate them, so one may still be lower."]}, "run_times": {"this_property": ["The learned potential PET-OMat, first guess at the structure, which DFT may not use (6 atoms): 12 s on 4 vCPUs (AMD EPYC).", "The learned potential PET-OMat, screening and relaxations of candidate slabs, 3 runs (at most 112 atoms): from 30 s (1 face) to 84 s (12 faces) on 16 vCPUs (Intel Xeon), summing to 2.6 min.", "r²SCAN relaxation in a fixed cell, 4 runs (cell with vacuum): from 14 s (12 atoms, 64 k-points, 3 steps) to 79 s (36 atoms, 24 k-points, 5 steps) on 16 vCPUs (AMD EPYC), summing to 2.3 min.", "r²SCAN single point, 4 runs: from 32 s (6 atoms, 1,296 k-points) to 66 s (6 atoms, 1,224 k-points) on 4 vCPUs (AMD EPYC), summing to 3.0 min.", "r²SCAN single point, 4 runs: from 18 s (18 atoms, 84 k-points, cell with vacuum) to 81 s (36 atoms, 48 k-points, cell with vacuum) on 16 vCPUs (AMD EPYC), summing to 2.4 min.", "Together these used 2.2 vCPU-hours.", "These runs were for 4 cuts of its faces together."]}}